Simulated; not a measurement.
{"formula": "RbEu2I5", "space_group": "P2_1/c", "property": "electric field gradients and quadrupole couplings", "method": {"name": "r²SCAN+rVV10", "program": "dft", "known_error": "In our tests on 74 crystals, none a known magnet or with a U, 83 quadrupole couplings lay typically 10% from the measured ones, but small ones can be far off, and in four salts with nearly degenerate d orbitals Fe's Mössbauer splittings were mostly 1.6 to 3 times too large."}, "notes": ["The gradients are for atoms at rest. Vzz is the tensor's principal value of largest size. A coupling is the size of eQVzz/h, for the isotope's tabulated quadrupole moment Q (Stone, IAEA, INDC(NDS)-0833, 2021). A site's number counts its element's sites in the structure's order.", "Spin–orbit coupling is left out, which can move the gradients at and beside Eu and I. In our tests it moved some heavy elements' by next to nothing, and Bi's in Bi₂Se₃ by over half.", "We haven't compared a gradient at Eu with measurement, so the known error doesn't cover it.", "The gradients are those of the magnetic state, whose order, uneven filling of the orbitals or slight distortion can give a site a gradient or an asymmetry that the structure's symmetry forbids. Where it makes a site's atoms differ, the largest is given. An NQR line leaves out the hyperfine field of that order, which would split it.", "The remaining notes are on the crystal's structure and ground state.", "r²SCAN can make the volume of a compound of divalent Eu 5% too small.", "r²SCAN puts europium's filled 4f states too high, so the real gap may be much wider than r²SCAN's.", "With spin–orbit coupling a gap in r²SCAN+rVV10 is usually too narrow, so it needn't be nearer the real one than the gap without.", "r²SCAN+rVV10 can choose the wrong magnetic order, or give one to a crystal that really has none."], "caution": "Some of these results are doubtful; see the notes after them.", "values": {"sites": {"Rb": {"Vzz_1e21_V_per_m2": 1.74, "asymmetry": 0.77, "isotope": "87Rb", "quadrupole_coupling_size_MHz": 5.61, "highest_NQR_line_MHz": 3.07}, "Eu1": {"Vzz_1e21_V_per_m2": -4.22, "asymmetry": 0.93, "isotope": "151Eu", "quadrupole_coupling_size_MHz": 92.2, "highest_NQR_line_MHz": 24.7}, "Eu2": {"Vzz_1e21_V_per_m2": 4.16, "asymmetry": 0.57, "isotope": "151Eu", "quadrupole_coupling_size_MHz": 90.8, "highest_NQR_line_MHz": 25.8}, "I1": {"Vzz_1e21_V_per_m2": 5.29, "asymmetry": 0.73, "Vzz_axis": "at 49° to its shortest bond (to Eu)", "isotope": "127I", "quadrupole_coupling_size_MHz": 88.0, "highest_NQR_line_MHz": 24.3}, "I2": {"Vzz_1e21_V_per_m2": 4.45, "asymmetry": 0.99, "isotope": "127I", "quadrupole_coupling_size_MHz": 74.1, "highest_NQR_line_MHz": 19.6}, "I3": {"Vzz_1e21_V_per_m2": -8.57, "asymmetry": 0.7, "Vzz_axis": "at 41° to its shortest bond (to Eu)", "isotope": "127I", "quadrupole_coupling_size_MHz": 143, "highest_NQR_line_MHz": 39.7}, "I4": {"Vzz_1e21_V_per_m2": -8.02, "asymmetry": 0.21, "Vzz_axis": "at 86° to its shortest bond (to Eu)", "isotope": "127I", "quadrupole_coupling_size_MHz": 133, "highest_NQR_line_MHz": 39.7}, "I5": {"Vzz_1e21_V_per_m2": 6.88, "asymmetry": 0.35, "Vzz_axis": "at 80° to its shortest bond (to Eu)", "isotope": "127I", "quadrupole_coupling_size_MHz": 114, "highest_NQR_line_MHz": 33.5}}}, "structure": {"cell": {"a": 9.98, "b": 8.929, "c": 14.092, "beta": 90.26}, "sites": [["Rb", "4e", 0.0067, 0.0557, 0.332], ["Eu", "4e", 0.2516, 0.5763, 0.4933], ["Eu", "4e", 0.4977, 0.5295, 0.1801], ["I", "4e", 0.0405, 0.1781, 0.0803], ["I", "4e", 0.2699, 0.6868, 0.7184], ["I", "4e", 0.2804, 0.1617, 0.8155], ["I", "4e", 0.2845, 0.5417, 0.9979], ["I", "4e", 0.4573, 0.1639, 0.0969]], "relaxed_in": "r²SCAN+rVV10", "starting_structure": "a calculated one from the Materials Project"}, "ground_state": {"method": "r²SCAN+rVV10", "program": "dft", "energy_above_hull_meV_per_atom": 0, "magnetic_order": "ferromagnetic", "kind_of_order_is_decided_in_this_method": false}, "notes_on_the_results": {"notes": ["By Löwdin's projections, I3's p orbital along the axis of Vzz holds 1.84 electrons, and the two across it 1.79 each on average; I4's p orbital along the axis of Vzz holds 1.83 electrons, and the two across it 1.79 each on average; I5's p orbital along the axis of Vzz holds 1.75 electrons, and the two across it 1.79 each on average. These counts move charge from anions to cations, so they compare only between sites with like neighbours, and to about 0.03 electron. In our tests an imbalance of under 0.2 electron followed the gradient poorly.", "Where the asymmetry is near 1, Vzz's sign and axis say little.", "The remaining notes are on the crystal's structure and ground state.", "The magnetic order is undecided, since the lowest states are too close to rank with confidence.", "The gap depends on the order: in r²SCAN+rVV10 and on the same k-points, another state, with opposed spins and no net moment, has a gap that is 0.05 eV wider.", "The ground state's band edges weren't searched for again with spin–orbit coupling, so its gap with that may be too wide."]}, "run_times": {"this_property": ["r²SCAN+rVV10 single point with electric field gradients (32 atoms, 36 k-points, spin-polarised): 3.2 min on 16 vCPUs (AMD EPYC).", "r²SCAN+rVV10 single point (32 atoms, 36 k-points, spin-polarised): 4.2 min on 16 vCPUs (AMD EPYC).", "Together these used 2.0 vCPU-hours."]}}